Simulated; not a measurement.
{"series": "Ca on Cd's site in different crystals", "what_changes": "the host, in order of its band gap", "about": "These values are gathered from the members' own records, and the series may have further members that aren't given here. A pair of members is compared in the methods that have both. The methods disagree on it if two put it in opposite orders, each by more than any stated margin, and it's otherwise too close to tell if one is within that margin. Signs are counted likewise. A percentage is null where the mean size is within the margin. Agreement between methods doesn't show that they're right.", "quantities": [{"quantity": "the donor level, at which it stops being positive, in eV below the conduction-band bottom", "methods_and_checks": ["Each member is one guest atom in a supercell at one k-point, corrected for the cell's size, and usually by a larger cell in r²SCAN, which in narrow gaps has four. With VASP its structures were searched for in PBEsol and relaxed in r²SCAN, with rVV10 where that is named. The hybrids HSE06 and DD-RSH-CAM, in our DFT code, start mainly from those and from each other's, and r²SCAN's levels are set against HSE06's band edges, so the three aren't independent. Spin–orbit coupling is left out. Where an element has several sites, members may be on different ones. A value that isn't settled is left out, and the members' own records have further doubts. On 104 measured levels r²SCAN was 14% of the gap off on average, which passed our mark. It missed on 3d metals on a site and in Ge. On 105 measured levels HSE06 was 13% of the gap off on average, which passed our mark. It missed on 3d metals on a site, on interstitials and in Ge. On 98 measured levels DD-RSH-CAM was 16% of the gap off on average, which passed our mark. It missed on 3d metals on a site, on interstitials, in Ge, on single acceptors, on interstitial hydrogen and on 3d metals. The tests of the method as it's run here weren't blind: the calculation, and our rules for which values count, were refined after results on those cases had been seen, though nothing was fitted to them. In earlier blind tests against measurement, all three passed our mark on hydrogen and missed it on single donors, and r²SCAN passed it on 3d metals and missed it on single acceptors. A level in the gap is never negative, so the tally of signs says nothing here."], "members": [{"member": "CdSe (P6_3mc)", "note": "None was found in each method."}, {"member": "CdTe (F-43m)", "note": "None was found in each method."}, {"member": "CdS (F-43m)", "note": "It is (+2/0) in DD-RSH-CAM. None was found in r²SCAN and HSE06.", "DD-RSH-CAM": 2.55}, {"member": "CdS (P6_3mc)", "note": "It is (+2/0) in DD-RSH-CAM. None was found in r²SCAN+rVV10 and HSE06.", "DD-RSH-CAM": 2.77}, {"member": "Mg3CdTe4 (P-43m)", "note": "None was found in each method."}]}, {"quantity": "formation energy from the elements at 0 K, with the Fermi level in mid-gap, in eV", "methods_and_checks": ["The guest comes from its element at 0 K, and any atom that it replaces returns to its own, so no compound limits their chemical potentials. The Fermi level is in the middle of HSE06's gap, and each method has its own lowest charge there. The elements have r²SCAN's structures and magnetic orders in each method, but for weak moments and moves worth under 0.05 eV, and any change that r²SCAN found in a larger supercell is added in each. Unless it's noted otherwise, the r²SCAN and rev-vdW-DF2 values are VASP's, shifted by our DFT code's difference from it on single points in r²SCAN. The HSE06 value comes from the same code and supercells as its levels, with no dispersion forces. The rev-vdW-DF2 value comes from single points in VASP on r²SCAN's structures and spins, at each charge within 0.5 eV of the lowest in r²SCAN. HSE06's and rev-vdW-DF2's formation energies haven't been checked against measurements."], "members": [{"member": "CdSe (P6_3mc)", "r²SCAN+rVV10": -2.35, "HSE06": -2.15, "rev-vdW-DF2": -2.2}, {"member": "CdTe (F-43m)", "r²SCAN+rVV10": -1.87, "HSE06": -1.66, "rev-vdW-DF2": -1.7}, {"member": "CdS (F-43m)", "r²SCAN": -2.5, "HSE06": -2.39, "rev-vdW-DF2": -2.48}, {"member": "CdS (P6_3mc)", "r²SCAN+rVV10": -2.55, "HSE06": -2.39, "rev-vdW-DF2": -2.48}, {"member": "Mg3CdTe4 (P-43m)", "r²SCAN+rVV10": -1.93, "HSE06": -1.74, "rev-vdW-DF2": -1.76}], "agreement": {"margin": 0.1, "all methods": {"on_each_member's_sign": {"agree": 5, "disagree": 0}, "on_each_pair's_order": {"agree": 8, "disagree": 0, "too_close_to_tell": 2}}, "rev-vdW-DF2 against HSE06": {"on_each_member's_sign": {"agree": 5, "disagree": 0}, "on_each_pair's_order": {"agree": 8, "disagree": 0, "too_close_to_tell": 2}, "mean_difference": -0.058, "mean_absolute_difference_as_percent_of_the_mean_size": 2.8, "mean_absolute_difference_in_changes_between_members_as_percent_of_their_mean_size": 9.0}, "r²SCAN+rVV10 against HSE06": {"on_each_member's_sign": {"agree": 4, "disagree": 0}, "on_each_pair's_order": {"agree": 5, "disagree": 0, "too_close_to_tell": 1}, "mean_difference": -0.19, "mean_absolute_difference_as_percent_of_the_mean_size": 9.6, "mean_absolute_difference_in_changes_between_members_as_percent_of_their_mean_size": 6.2}}}]}